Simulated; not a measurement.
{"formula": "AsO2", "space_group": "Pnma", "property": "shifts of the vibrations at Γ with pressure", "method": {"name": "harmonic modes at Γ, from force constants by displacements in r²SCAN+rVV10, in cells with 2% less and more volume, with the shape and atoms relaxed", "program": "Our DFT code, with our own scripts for the modes and their slopes", "known_error": "In our tests on 14 insulators without moments, half of 62 measured slopes, all under 10 cm⁻¹ per GPa, were met within 0.4, and nine in ten within 1.1."}, "notes": ["A Grüneisen parameter is −d ln ν/d ln V, and a slope is that times the frequency over the bulk modulus, both at zero pressure and 0 K.", "Under 50 cm⁻¹ neither a Grüneisen parameter nor a slope counts as a value, since a small error in the forces can change them much.", "In our tests, two codes' Grüneisen parameters differed by up to 0.15 for lines above 170 cm⁻¹, and mostly by up to 0.4 for those from 90 to 150, and none under 90 was compared. For a line near 90 cm⁻¹ that pressure softens fast, they were −5.9 and −4.4.", "Polar modes are taken at their transverse frequencies.", "The remaining notes are on the crystal's structure and ground state.", "The gap in r²SCAN+rVV10 is typically 20 to 30% too narrow, by our tests."], "caution": "The crystal's structure or ground state is in some doubt; see the notes after the results.", "values": {"highest_mode_slope_cm-1_per_GPa": -0.1, "highest_mode_gruneisen_parameter": 0.0, "least_gruneisen_parameter_of_modes_from_50_cm-1": -0.04, "modes": [{"frequency_cm-1": 48, "symmetry": "B3g", "allowed_in": "Raman", "gruneisen_parameter": null, "slope_cm-1_per_GPa": null, "kinetic_energy_and_motion": "As 80%, O 20%"}, {"frequency_cm-1": 67, "symmetry": "Au", "allowed_in": "neither Raman nor infrared", "gruneisen_parameter": 1.6, "slope_cm-1_per_GPa": 2.9, "kinetic_energy_and_motion": "As 75%, O 25%"}, {"frequency_cm-1": 67, "symmetry": "B1g", "allowed_in": "Raman", "gruneisen_parameter": 1.1, "slope_cm-1_per_GPa": 2.0, "kinetic_energy_and_motion": "As 71%, O 29%"}, {"frequency_cm-1": 71, "symmetry": "Ag", "allowed_in": "Raman", "gruneisen_parameter": 3.0, "slope_cm-1_per_GPa": 5.9, "kinetic_energy_and_motion": "As 80%, O 20%"}, {"frequency_cm-1": 102, "symmetry": "B2g", "allowed_in": "Raman", "gruneisen_parameter": 2.9, "slope_cm-1_per_GPa": 8.1, "kinetic_energy_and_motion": "As 72%, O 28%"}, {"frequency_cm-1": 105, "symmetry": "B1u", "allowed_in": "infrared", "gruneisen_parameter": 0.9, "slope_cm-1_per_GPa": 2.7, "kinetic_energy_and_motion": "O 57%, As 43%"}, {"frequency_cm-1": 110, "symmetry": "B2u", "allowed_in": "infrared", "gruneisen_parameter": 2.1, "slope_cm-1_per_GPa": 6.3, "kinetic_energy_and_motion": "O 91%"}, {"frequency_cm-1": 111, "symmetry": "Ag", "allowed_in": "Raman", "gruneisen_parameter": 1.4, "slope_cm-1_per_GPa": 4.2, "kinetic_energy_and_motion": "As 68%, O 32%"}, {"frequency_cm-1": 115, "symmetry": "B1g", "allowed_in": "Raman", "gruneisen_parameter": 0.7, "slope_cm-1_per_GPa": 2.2, "kinetic_energy_and_motion": "O 91%"}, {"frequency_cm-1": 122, "symmetry": "Au", "allowed_in": "neither Raman nor infrared", "gruneisen_parameter": 1.7, "slope_cm-1_per_GPa": 5.9, "kinetic_energy_and_motion": "O 97%"}, {"frequency_cm-1": 130, "symmetry": "B3g", "allowed_in": "Raman", "gruneisen_parameter": 1.2, "slope_cm-1_per_GPa": 4.4, "kinetic_energy_and_motion": "O 98%"}, {"frequency_cm-1": 134, "symmetry": "B3u", "allowed_in": "infrared", "gruneisen_parameter": 0.1, "slope_cm-1_per_GPa": 0.3, "kinetic_energy_and_motion": "As 62%, O 38%"}, {"frequency_cm-1": 148, "symmetry": "B1u", "allowed_in": "infrared", "gruneisen_parameter": 1.3, "slope_cm-1_per_GPa": 5.3, "kinetic_energy_and_motion": "As 77%, O 23%"}, {"frequency_cm-1": 148, "symmetry": "Ag", "allowed_in": "Raman", "gruneisen_parameter": 0.6, "slope_cm-1_per_GPa": 2.5, "kinetic_energy_and_motion": "As 56%, O 44%"}, {"frequency_cm-1": 149, "symmetry": "B2g", "allowed_in": "Raman", "gruneisen_parameter": 0.3, "slope_cm-1_per_GPa": 1.2, "kinetic_energy_and_motion": "As 77%, O 23%"}, {"frequency_cm-1": 159, "symmetry": "B3u", "allowed_in": "infrared", "gruneisen_parameter": 0.5, "slope_cm-1_per_GPa": 2.3, "kinetic_energy_and_motion": "As 56%, O 44%"}, {"frequency_cm-1": 179, "symmetry": "Au", "allowed_in": "neither Raman nor infrared", "gruneisen_parameter": 0.21, "slope_cm-1_per_GPa": 1.0, "kinetic_energy_and_motion": "O 72%, As 28%"}, {"frequency_cm-1": 182, "symmetry": "B2g", "allowed_in": "Raman", "gruneisen_parameter": 0.29, "slope_cm-1_per_GPa": 1.4, "kinetic_energy_and_motion": "As 50%, O 50%"}, {"frequency_cm-1": 194, "symmetry": "B3u", "allowed_in": "infrared", "gruneisen_parameter": 0.62, "slope_cm-1_per_GPa": 3.3, "kinetic_energy_and_motion": "As 64%, O 36%"}, {"frequency_cm-1": 201, "symmetry": "B2g", "allowed_in": "Raman", "gruneisen_parameter": 1.05, "slope_cm-1_per_GPa": 5.8, "kinetic_energy_and_motion": "As 60%, O 40%"}, {"frequency_cm-1": 204, "symmetry": "B3g", "allowed_in": "Raman", "gruneisen_parameter": 0.7, "slope_cm-1_per_GPa": 3.9, "kinetic_energy_and_motion": "O 71%, As 29%"}, {"frequency_cm-1": 208, "symmetry": "B1g", "allowed_in": "Raman", "gruneisen_parameter": 0.59, "slope_cm-1_per_GPa": 3.4, "kinetic_energy_and_motion": "As 54%, O 46%"}, {"frequency_cm-1": 213, "symmetry": "B2u", "allowed_in": "infrared", "gruneisen_parameter": 0.62, "slope_cm-1_per_GPa": 3.7, "kinetic_energy_and_motion": "O 64%, As 36%"}, {"frequency_cm-1": 218, "symmetry": "B1u", "allowed_in": "infrared", "gruneisen_parameter": 0.07, "slope_cm-1_per_GPa": 0.4, "kinetic_energy_and_motion": "As 74%, O 26%"}, {"frequency_cm-1": 223, "symmetry": "B2u", "allowed_in": "infrared", "gruneisen_parameter": 0.64, "slope_cm-1_per_GPa": 3.9, "kinetic_energy_and_motion": "O 89%"}, {"frequency_cm-1": 236, "symmetry": "Ag", "allowed_in": "Raman", "gruneisen_parameter": 0.31, "slope_cm-1_per_GPa": 2.0, "kinetic_energy_and_motion": "As 73%, O 27%"}, {"frequency_cm-1": 244, "symmetry": "B3g", "allowed_in": "Raman", "gruneisen_parameter": 0.19, "slope_cm-1_per_GPa": 1.3, "kinetic_energy_and_motion": "O 72%, As 28%"}, {"frequency_cm-1": 266, "symmetry": "Au", "allowed_in": "neither Raman nor infrared", "gruneisen_parameter": 0.16, "slope_cm-1_per_GPa": 1.2, "kinetic_energy_and_motion": "O 69%, As 31%"}, {"frequency_cm-1": 269, "symmetry": "B1g", "allowed_in": "Raman", "gruneisen_parameter": 0.46, "slope_cm-1_per_GPa": 3.4, "kinetic_energy_and_motion": "O 91%"}, {"frequency_cm-1": 271, "symmetry": "B1u", "allowed_in": "infrared", "gruneisen_parameter": 0.19, "slope_cm-1_per_GPa": 1.4, "kinetic_energy_and_motion": "O 61%, As 39%"}, {"frequency_cm-1": 280, "symmetry": "Ag", "allowed_in": "Raman", "gruneisen_parameter": 0.22, "slope_cm-1_per_GPa": 1.7, "kinetic_energy_and_motion": "O 81%, As 19%"}, {"frequency_cm-1": 298, "symmetry": "Au", "allowed_in": "neither Raman nor infrared", "gruneisen_parameter": 0.43, "slope_cm-1_per_GPa": 3.6, "kinetic_energy_and_motion": "O 80%, As 20%"}, {"frequency_cm-1": 303, "symmetry": "B3u", "allowed_in": "infrared", "gruneisen_parameter": 0.02, "slope_cm-1_per_GPa": 0.1, "kinetic_energy_and_motion": "As 51%, O 49%"}, {"frequency_cm-1": 306, "symmetry": "B2g", "allowed_in": "Raman", "gruneisen_parameter": 0.28, "slope_cm-1_per_GPa": 2.4, "kinetic_energy_and_motion": "O 71%, As 29%"}, {"frequency_cm-1": 314, "symmetry": "B2u", "allowed_in": "infrared", "gruneisen_parameter": 0.23, "slope_cm-1_per_GPa": 2.0, "kinetic_energy_and_motion": "O 68%, As 32%"}, {"frequency_cm-1": 332, "symmetry": "B3u", "allowed_in": "infrared", "gruneisen_parameter": 0.28, "slope_cm-1_per_GPa": 2.6, "kinetic_energy_and_motion": "O 82%, As 18%"}, {"frequency_cm-1": 333, "symmetry": "Ag", "allowed_in": "Raman", "gruneisen_parameter": 0.13, "slope_cm-1_per_GPa": 1.2, "kinetic_energy_and_motion": "O 75%, As 25%"}, {"frequency_cm-1": 340, "symmetry": "B1u", "allowed_in": "infrared", "gruneisen_parameter": 0.4, "slope_cm-1_per_GPa": 3.8, "kinetic_energy_and_motion": "O 89%"}, {"frequency_cm-1": 341, "symmetry": "B1g", "allowed_in": "Raman", "gruneisen_parameter": 0.53, "slope_cm-1_per_GPa": 5.0, "kinetic_energy_and_motion": "O 83%, As 17%"}, {"frequency_cm-1": 354, "symmetry": "B2g", "allowed_in": "Raman", "gruneisen_parameter": 0.16, "slope_cm-1_per_GPa": 1.6, "kinetic_energy_and_motion": "O 72%, As 28%"}, {"frequency_cm-1": 358, "symmetry": "B3g", "allowed_in": "Raman", "gruneisen_parameter": 0.45, "slope_cm-1_per_GPa": 4.4, "kinetic_energy_and_motion": "O 81%, As 19%"}, {"frequency_cm-1": 492, "symmetry": "B3u", "allowed_in": "infrared", "gruneisen_parameter": 0.43, "slope_cm-1_per_GPa": 5.9, "kinetic_energy_and_motion": "O 81%, As 19%"}, {"frequency_cm-1": 492, "symmetry": "B2g", "allowed_in": "Raman", "gruneisen_parameter": 0.4, "slope_cm-1_per_GPa": 5.4, "kinetic_energy_and_motion": "O 79%, As 21%; stretches As–O"}, {"frequency_cm-1": 501, "symmetry": "Au", "allowed_in": "neither Raman nor infrared", "gruneisen_parameter": 0.32, "slope_cm-1_per_GPa": 4.4, "kinetic_energy_and_motion": "O 70%, As 30%; stretches As–O"}, {"frequency_cm-1": 508, "symmetry": "B2u", "allowed_in": "infrared", "gruneisen_parameter": 0.39, "slope_cm-1_per_GPa": 5.4, "kinetic_energy_and_motion": "O 72%, As 28%; stretches As–O"}, {"frequency_cm-1": 513, "symmetry": "B3g", "allowed_in": "Raman", "gruneisen_parameter": 0.44, "slope_cm-1_per_GPa": 6.2, "kinetic_energy_and_motion": "O 73%, As 27%; stretches As–O"}, {"frequency_cm-1": 513, "symmetry": "Ag", "allowed_in": "Raman", "gruneisen_parameter": 0.18, "slope_cm-1_per_GPa": 2.5, "kinetic_energy_and_motion": "O 79%, As 21%; stretches As–O"}, {"frequency_cm-1": 521, "symmetry": "B1u", "allowed_in": "infrared", "gruneisen_parameter": 0.25, "slope_cm-1_per_GPa": 3.5, "kinetic_energy_and_motion": "O 76%, As 24%; stretches As–O"}, {"frequency_cm-1": 526, "symmetry": "B1g", "allowed_in": "Raman", "gruneisen_parameter": 0.49, "slope_cm-1_per_GPa": 7.1, "kinetic_energy_and_motion": "O 72%, As 28%; stretches As–O"}, {"frequency_cm-1": 578, "symmetry": "Ag", "allowed_in": "Raman", "gruneisen_parameter": 0.41, "slope_cm-1_per_GPa": 6.6, "kinetic_energy_and_motion": "O 75%, As 25%; stretches As–O"}, {"frequency_cm-1": 595, "symmetry": "B1u", "allowed_in": "infrared", "gruneisen_parameter": 0.41, "slope_cm-1_per_GPa": 6.7, "kinetic_energy_and_motion": "O 74%, As 26%; stretches As–O"}, {"frequency_cm-1": 605, "symmetry": "B3u", "allowed_in": "infrared", "gruneisen_parameter": 0.21, "slope_cm-1_per_GPa": 3.5, "kinetic_energy_and_motion": "O 73%, As 27%; stretches As–O"}, {"frequency_cm-1": 638, "symmetry": "B2g", "allowed_in": "Raman", "gruneisen_parameter": 0.36, "slope_cm-1_per_GPa": 6.3, "kinetic_energy_and_motion": "O 74%, As 26%; stretches As–O"}, {"frequency_cm-1": 734, "symmetry": "B1u", "allowed_in": "infrared", "gruneisen_parameter": 0.24, "slope_cm-1_per_GPa": 4.8, "kinetic_energy_and_motion": "O 88%; stretches As–O"}, {"frequency_cm-1": 736, "symmetry": "B2u", "allowed_in": "infrared", "gruneisen_parameter": 0.36, "slope_cm-1_per_GPa": 7.3, "kinetic_energy_and_motion": "O 87%; stretches As–O"}, {"frequency_cm-1": 736, "symmetry": "Ag", "allowed_in": "Raman", "gruneisen_parameter": 0.27, "slope_cm-1_per_GPa": 5.4, "kinetic_energy_and_motion": "O 89%; stretches As–O"}, {"frequency_cm-1": 738, "symmetry": "B3g", "allowed_in": "Raman", "gruneisen_parameter": 0.39, "slope_cm-1_per_GPa": 8.0, "kinetic_energy_and_motion": "O 85%; stretches As–O"}, {"frequency_cm-1": 739, "symmetry": "Au", "allowed_in": "neither Raman nor infrared", "gruneisen_parameter": 0.36, "slope_cm-1_per_GPa": 7.4, "kinetic_energy_and_motion": "O 87%; stretches As–O"}, {"frequency_cm-1": 741, "symmetry": "B1g", "allowed_in": "Raman", "gruneisen_parameter": 0.38, "slope_cm-1_per_GPa": 7.7, "kinetic_energy_and_motion": "O 87%; stretches As–O"}, {"frequency_cm-1": 810, "symmetry": "B3u", "allowed_in": "infrared", "gruneisen_parameter": 0.01, "slope_cm-1_per_GPa": 0.2, "kinetic_energy_and_motion": "O 92%; stretches As–O"}, {"frequency_cm-1": 824, "symmetry": "B2g", "allowed_in": "Raman", "gruneisen_parameter": 0.07, "slope_cm-1_per_GPa": 1.6, "kinetic_energy_and_motion": "O 91%; stretches As–O"}, {"frequency_cm-1": 895, "symmetry": "Ag", "allowed_in": "Raman", "gruneisen_parameter": 0.09, "slope_cm-1_per_GPa": 2.2, "kinetic_energy_and_motion": "O 97%; stretches As–O"}, {"frequency_cm-1": 898, "symmetry": "B3u", "allowed_in": "infrared", "gruneisen_parameter": 0.17, "slope_cm-1_per_GPa": 4.2, "kinetic_energy_and_motion": "O 91%; stretches As–O"}, {"frequency_cm-1": 900, "symmetry": "B2g", "allowed_in": "Raman", "gruneisen_parameter": 0.1, "slope_cm-1_per_GPa": 2.4, "kinetic_energy_and_motion": "O 93%; stretches As–O"}, {"frequency_cm-1": 902, "symmetry": "B1u", "allowed_in": "infrared", "gruneisen_parameter": 0.08, "slope_cm-1_per_GPa": 2.0, "kinetic_energy_and_motion": "O 98%; stretches As–O"}, {"frequency_cm-1": 920, "symmetry": "Ag", "allowed_in": "Raman", "gruneisen_parameter": -0.03, "slope_cm-1_per_GPa": -0.7, "kinetic_energy_and_motion": "O 81%, As 19%; stretches As–O"}, {"frequency_cm-1": 925, "symmetry": "B3u", "allowed_in": "infrared", "gruneisen_parameter": -0.01, "slope_cm-1_per_GPa": -0.2, "kinetic_energy_and_motion": "O 84%, As 16%; stretches As–O"}, {"frequency_cm-1": 927, "symmetry": "B2g", "allowed_in": "Raman", "gruneisen_parameter": -0.04, "slope_cm-1_per_GPa": -0.9, "kinetic_energy_and_motion": "O 79%, As 21%; stretches As–O"}, {"frequency_cm-1": 959, "symmetry": "B1u", "allowed_in": "infrared", "gruneisen_parameter": 0.0, "slope_cm-1_per_GPa": -0.1, "kinetic_energy_and_motion": "O 78%, As 22%; stretches As–O"}], "bulk_modulus_GPa": 36, "percent_change_of_axes_for_1_percent_of_volume": {"a": 0.64, "b": 0.03, "c": 0.32}}, "structure": {"cell": {"a": 8.458, "b": 5.242, "c": 7.251}, "sites": [["As", "4c", 0.0722, 0.25, 0.1731], ["As", "4c", 0.2665, 0.25, 0.8044], ["O", "4c", 0.2495, 0.25, 0.0555], ["O", "4c", 0.4069, 0.25, 0.4434], ["O", "8d", 0.0846, 0.5045, 0.321]], "relaxed_in": "r²SCAN+rVV10", "starting_structure": "a measured one from the Crystallography Open Database"}, "ground_state": {"method": "r²SCAN+rVV10", "program": "our DFT code", "energy_above_hull_meV_per_atom": 0, "magnetic_order": "none"}, "notes_on_the_results": {"notes": ["A separate calculation of its harmonic spectrum, by frozen waves, found no imaginary mode at its own wavevectors.", "The remaining notes are on the crystal's structure and ground state.", "Only estimates put some other structures of this formula higher, so one may still be lower. They rest partly on a stored DFT result in ABINIT's r²SCAN, shifted by a fit to the scale of our DFT code's r²SCAN+rVV10, and partly on structures that a learned potential relaxed, and DFT didn't."]}, "run_times": {"this_property": ["Our DFT code, r²SCAN+rVV10 relaxation in a fixed cell, 6 runs (24 atoms, 120 k-points): from 12 s (1 step) to 46 s (7 steps) on 16 vCPUs (AMD EPYC), summing to 2.7 min.", "Our DFT code, r²SCAN+rVV10 finite-difference Γ-point phonons with their ground state, 2 runs (24 atoms, 36 k-points): 90 s to 1.7 min each on 16 vCPUs (AMD EPYC).", "Our DFT code, r²SCAN+rVV10 finite-difference Γ-point phonons with their ground state (24 atoms, 36 k-points): 98 s on 16 vCPUs (AMD EPYC).", "Together these used 2.0 vCPU-hours."]}}